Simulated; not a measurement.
{"formula": "Tl3HoSc2Se6", "space_group": "C2/m", "property": "refractive index and optical absorption", "method": {"name": "r²SCAN+rVV10 by independent particles, moved to HSE06's gap, without excitons, local fields, phonons or spin–orbit coupling", "program": "our DFT code", "known_error": "We have no test with 4f electrons held in the core, and in our tests on 54 other crystals with direct gaps over 1.2 eV, it missed the refractive index measured below the gap by 3% on average."}, "notes": ["If p, d or f levels of Tl form a band edge, spin–orbit coupling mixes them, which can brighten a weak or forbidden transition, though not one that parity forbids, and can shrink the spread between polarisations. The 4f electrons of Ho are held in the core, so every transition from or to them is missing, and the real crystal can absorb light below these onsets.", "The onsets share the error of HSE06's gap. In our tests on six semiconductors with 4f electrons in the core, HSE06's gap was narrower than the measured one, mostly an edge of absorption, by 0.35 eV on average and by up to 0.6.", "Coordinates of k are in the reciprocal axes of the conventional cell.", "The remaining notes are on the crystal's structure and ground state.", "Ho is calculated as trivalent, with its 4f electrons held in the core, so their moment and levels are left out. Its PAW file is pslibrary's, regenerated with an added f projector that was set by agreement with VASP.", "Without spin–orbit coupling, a narrow gap in r²SCAN+rVV10 of a compound of Sb, Te, Hg or Tl can be too wide as well as too narrow.", "The ground state's values with spin–orbit coupling are our DFT code's without it, plus the changes that VASP finds in r²SCAN, since our DFT code can't add it with our PAW files that hold 4f electrons in the core."], "caution": "Some of these results are doubtful; see the notes after them.", "values": {"refractive_index_at_long_wavelengths": 2.87, "electronic_permittivity": 8.24, "refractive_index_at_589_nm": 3.24, "refractive_index_at_589_nm_by_polarisation": {"along a": 3.15, "along b": 3.16, "perpendicular to the ab plane": 3.39}, "birefringence_at_long_wavelengths": 0.14, "birefringence_at_589_nm": 0.238, "abbe_number": null, "onset_of_direct_absorption_at_1_per_μm_eV": 2.34, "onset_above_band_gap_eV": 1.1, "onset_of_direct_absorption_at_10_per_μm_eV": 2.95, "direct_absorption_at_589_nm_per_μm": 0.24, "efficiency_of_an_ideal_solar_cell_0.5_μm_thick_by_direct_absorption_percent": 8.1}, "structure": {"cell": {"a": 6.916, "b": 11.97, "c": 8.013, "beta": 106.7}, "sites": [["Tl", "2a", 0, 0, 0], ["Tl", "4g", 0, 0.3369, 0], ["Ho", "2d", 0, 0.5, 0.5], ["Sc", "4h", 0, 0.1668, 0.5], ["Se", "4i", 0.2211, 0, 0.6967], ["Se", "8j", 0.2388, 0.3277, 0.6999]], "relaxed_in": "r²SCAN+rVV10", "starting_structure": "a calculated one from the Alexandria database"}, "ground_state": {"method": "r²SCAN+rVV10", "program": "our DFT code", "energy_above_hull_meV_per_atom": 4, "magnetic_order_without_4f_moments": "none"}, "notes_on_the_results": {"notes": ["Every transition is moved up by 0.38 eV, which makes the least direct gap 1.80 eV, as in HSE06. The band gap in HSE06 is 1.24 eV, and without phonons nothing is absorbed between the two.", "The transition across r²SCAN+rVV10's least direct gap, at the zone-boundary point k = (0, 0, 0.5), is forbidden or nearly so: its Kane energy 2|p|²/m is under 0.01 eV. The first transition at that point whose mean Kane energy is 1 eV or more lies 1.24 eV higher.", "Direct absorption that is under 1 per μm, but can still matter in a thick piece, begins at the least direct gap of 1.80 eV.", "Some polarisation reaches 1 per μm at 2.19 eV, and at 2.62 eV all of them do, a spread of 0.43 eV. The first polarisation lies perpendicular to the ab plane and the last along a, 89° apart.", "Up to 9 eV, the mean ε₂, smoothed by 0.1 eV, has peaks of 12 at 3.6 eV, 16 at 4.5 eV and 3.2 at 7.8 eV.", "Light of 589 nm lies above the direct gap, so the index there is the real part of a complex one, which we haven't tested and which can change fast with the wavelength. The mean index rises by 0.3725 from 656 to 486 nm, for an Abbe number of 6.0, which doesn't count, since the crystal absorbs at or near those wavelengths.", "Sunlight (AM1.5G) offers 37.9 mA/cm² above the band gap of 1.24 eV, of which a film 500 nm thick on a mirror, with no reflection at its front, absorbs 9.6 by direct transitions. With only the radiative loss of a perfect absorber with that gap, a film's efficiency would be 8.1%. With so indirect a gap a real film also absorbs with a phonon's help, as silicon does, and could be far more efficient.", "Spin–orbit coupling, which is left out, narrows the least direct gap by an estimated 0.16 eV, and may move the onsets by as much. The absorption at 589 nm could then be much stronger."]}, "run_times": {"this_property": ["Our DFT code, HSE06 single point with band energies (12 atoms, 48 k-points, bands at 3 k-points): 2.6 min on 16 vCPUs (Intel Xeon).", "Our DFT code, r²SCAN+rVV10 single point with independent-particle optics (12 atoms, 63 k-points, 157 bands, k·p interpolation between the k-points): 65 s on 4 vCPUs (AMD EPYC).", "Our DFT code, r²SCAN+rVV10 single point with independent-particle optics (12 atoms, 63 k-points, 1 k-point for the optics, 34 empty bands): 31 s on 4 vCPUs (AMD EPYC).", "Together these used 48 vCPU-minutes."]}}